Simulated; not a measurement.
{"formula": "Rh3ZnC", "space_group": "Pm-3m", "property": "plasma frequency and Fermi velocity", "method": {"name": "r²SCAN", "program": "The DFT code and BoltzTraP2 26.3.1", "known_error": "In our tests on 28 metals, its plasma frequencies missed the measured ones by 13% in the median and were mostly too high, most of all in the magnets Fe and FeSn, at 1.7 and 2.6 times the measured."}, "notes": ["BoltzTraP2 interpolated the bands from 140 irreducible k-points. The sums over the Fermi surface are at 300 K, without spin–orbit coupling. The plasma frequency is Drude's, unscreened. All electrons are taken to have one mean free path λ, which isn't calculated. Correlations that make electrons heavier are left out."], "structure": {"cell": {"a": 4.002}, "sites": [["Rh", "3c", 0, 0.5, 0.5], ["Zn", "1a", 0, 0, 0], ["C", "1b", 0.5, 0.5, 0.5]], "relaxed_in": "r²SCAN", "starting_structure": "a calculated one from the Open Quantum Materials Database"}, "values": {"plasma_frequency_eV": 4.13, "rms_fermi_velocity_1e5_m_per_s": 3.49, "resistivity_times_mean_free_path_1e-16_ohm_m2": 10.5}, "ground_state": {"method": "r²SCAN", "program": "dft", "energy_above_hull_meV_per_atom": 79, "magnetic_order": "none"}, "notes_on_the_results": {"notes": ["On their own k-mesh, these sums have 0.69 states per eV and atom at the Fermi level."]}, "run_times": {"this_property": ["r²SCAN single point with band energies, 3 runs (5 atoms, 686 k-points): from 7 s (bands at 55 k-points) to 15 s (bands at 320 k-points) on 4 vCPUs (AMD EPYC), summing to 31 s.", "BoltzTraP2, band interpolation and Boltzmann transport, 2 runs (5 atoms, 6 bands): 4 s (55 irreducible k-points) and 5 s (140 irreducible k-points) on 4 vCPUs (Intel Xeon).", "Together these used 2.7 vCPU-minutes."]}}